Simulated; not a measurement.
{"formula": "Sr3Ir2Ga3", "space_group": "Cmcm", "property": "electric field gradients and quadrupole couplings", "method": {"name": "r²SCAN", "program": "dft", "known_error": "These runs use's own PAW data, which differ from the ground state's."}, "notes": ["The gradients are for atoms at rest. Vzz is the tensor's principal value of largest size. A coupling is the size of eQVzz/h, for the isotope's tabulated quadrupole moment Q (Stone, IAEA, INDC(NDS)-0833, 2021). A site's number counts its element's sites in the structure's order.", "Spin–orbit coupling is left out, which can move the gradients at and beside Ir. In our tests it moved some heavy elements' by next to nothing, and Bi's in Bi₂Se₃ by over half."], "caution": "Some of these results are doubtful; see the notes after them.", "structure": {"cell": {"a": 4.325, "b": 11.637, "c": 15.489}, "sites": [["Sr", "4c", 0, 0.1355, 0.25], ["Sr", "8f", 0, 0.4347, 0.1046], ["Ir", "8f", 0, 0.2763, 0.6079], ["Ga", "4c", 0, 0.8294, 0.25], ["Ga", "8f", 0, 0.167, 0.0377]], "relaxed_in": "r²SCAN", "starting_structure": "a calculated one from the Open Quantum Materials Database"}, "values": {"sites": {"Sr1": {"Vzz_1e21_V_per_m2": 5.19, "asymmetry": 0.2, "isotope": "87Sr", "quadrupole_coupling_size_MHz": 38.3, "highest_NQR_line_MHz": 6.36}, "Sr2": {"Vzz_1e21_V_per_m2": -5.94, "asymmetry": 0.95, "isotope": "87Sr", "quadrupole_coupling_size_MHz": 43.8, "highest_NQR_line_MHz": 6.73}, "Ir": {"Vzz_1e21_V_per_m2": -9.78, "asymmetry": 0.38, "Vzz_axis": "towards a neighbouring Ga", "isotope": "191Ir", "quadrupole_coupling_size_MHz": 193, "highest_NQR_line_MHz": 98.7}, "Ga1": {"Vzz_1e21_V_per_m2": 12.1, "asymmetry": 0.79, "isotope": "69Ga", "quadrupole_coupling_size_MHz": 49.9, "highest_NQR_line_MHz": 27.4}, "Ga2": {"Vzz_1e21_V_per_m2": 6.05, "asymmetry": 0.81, "isotope": "69Ga", "quadrupole_coupling_size_MHz": 25.0, "highest_NQR_line_MHz": 13.8}}}, "ground_state": {"method": "r²SCAN", "program": "dft", "energy_above_hull_meV_per_atom": 21, "magnetic_order": "none"}, "notes_on_the_results": {"notes": ["By Löwdin's projections in the DFT code, Ir's d orbitals hold 8.18 electrons, and dxy + dx²−y² − (dxz + dyz)/2 − dz² is +0.08, with z along the axis of Vzz. These counts move charge from anions to cations, so they compare only between sites with like neighbours, and to about 0.03 electron. A positive imbalance makes Vzz more positive, but uneven p orbitals, which aren't counted, often outweigh it.", "The gradient at Ir is less sure than the known error says.", "At Sr1, Sr2, Ga1 and Ga2, a coarser mesh of k-points may change the gradient by up to a quarter, or by 0.04 × 10²¹ V/m² where it is small.", "Where the asymmetry is near 1, Vzz's sign and axis say little.", "The remaining notes are on the crystal's structure and ground state.", "The crystal lies 21 meV per atom above another structure of this formula, one from Alexandria in space group Pnma."]}, "run_times": {"this_property": ["r²SCAN single point with electric field gradients (16 atoms, 480 k-points): 55 s on 4 vCPUs (Intel Xeon).", "r²SCAN single point with electric field gradients on a coarser k-mesh as a check (16 atoms, 288 k-points): 1.9 min on 4 vCPUs (Intel Xeon).", "r²SCAN single point (16 atoms, 288 k-points): 31 s on 16 vCPUs (Intel Xeon).", "Together these used 20 vCPU-minutes."]}}